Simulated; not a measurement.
{"molecule": "GeMe3(NiPr2)", "what": "How (diisopropylamino)trimethylgermane ionises, takes up an electron and breaks into ions, in the gas", "formula": "C9H23GeN", "ligands": {"Me": "methyl", "NiPr2": "diisopropylamido"}, "about": "Each species is calculated as one molecule in vacuum, in its lowest form found. Molecules are chosen to fill series, and some have never been made.", "series": ["The ions of MMe3(NiPr2), in the gas", "The ions of Ge(NiPr2)X3, in the gas", "The ions of GeMe3X, in the gas", "Ions by the loss of Me from MMe3(NiPr2), in the gas", "Ions by the loss of X from Ge(NiPr2)X3, in the gas", "Ions by the loss of Me from GeMe3X, in the gas", "Ions by the loss of NiPr2 from MMe3(NiPr2), in the gas", "Ions by the loss of NiPr2 from Ge(NiPr2)X3, in the gas", "Ions by the loss of X from GeMe3X, in the gas"], "method": {"program": "PySCF 2.15.1, with density fitting. Our own code converges most of its orbitals, by direct minimisation, moves the atoms, and does some of its sums in a faster order.", "structures": "Relaxed in ωB97X-D3(BJ) and def2-TZVP (def2-SVP on C and H past 12 atoms), with core potentials beyond Kr, and with diffuse s and p functions for an anion. Differences of its forces gave the harmonic vibrations. Hirshfeld's charges and spins rest on spherical, spin-restricted Hartree–Fock atoms in their ground configurations, with fractional fillings.", "search": "A neutral's shapes, conformers and spins were searched with the learned potential OrbMol-v2, and then with DFT. Each ion was relaxed in its likely spins, first in def2-SVP, from the neutral's structure, from forms that the potential proposed and, with up to 8 atoms, from stretched and bent ones. NiPr2⁺ also started with a hydrogen moved on to the radical's N, O or S. An ion is given in the lowest form that any start reached, even if its bonds changed. Other isomers weren't searched for, and may lie lower.", "energies": "Differences of single points on those structures, with all electrons and scalar relativity (X2C), in x2c-TZVPPall with diffuse s, p and d functions (on H, x2c-TZVPall with a diffuse s). Each electronic state is the lowest found in ωB97X-D3(BJ), and the other methods start from it. Open shells are unrestricted, and so is a singlet where that was found to lower it. The main method is ωB97M-V, whose VV10 term is added after convergence, and B2GP-PLYP is a double hybrid. Each species has the spin that is lowest in ωB97M-V, unless all three other functionals put another lower. PBE0, and r²SCAN more so, tend to spread a hole or an extra electron too widely, which makes such ions too stable. An anion counts only if it holds its electron, in ωB97M-V and at its own structure, since the energy of one that doesn't depends on the basis.", "shared_terms": "Every method's value includes the same spin–orbit shift, from two-component X2C with Boettger's screening, in a split-valence basis, with 30% exact and 70% non-collinear Slater exchange, whose spin part is scaled where a transition metal's spin would otherwise change. In tests that scaling itself lowered a state by up to 0.14 eV (2% of an ionisation energy), and which states had it isn't recorded. The shift can also miss much of a degenerate level's lowering, which matters most in small radicals of heavy metals. Adiabatic values and thresholds are for 0 K, with the same unscaled zero-point energies. Vertical ones have none. An affinity is positive where the anion lies below the neutral.", "neutrals_whose_search_was_refined_in_PBE0-D3(BJ)_in_dft": ["GeMe3(NiPr2)", "CH3", "GeMe3", "NiPr2"]}, "checks_against_measurements": ["On 58 measured vertical ionisation energies of main-group molecules (all closed-shell, and mostly halides, hydrides and organics), ωB97M-V is off by a mean of 0.14 eV (1.3%), which passes the limit of 3% that was set beforehand, as do its trends. It had no case like this one, so this counts as unchecked.", "On 34 measured adiabatic ionisation energies of main-group molecules (mostly small hydrides, halides and alkyls, and none of Ga, In, Sn or Zn), ωB97M-V is off by a mean of 0.16 eV (1.6%), which passes the limit of 3% that was set beforehand, as do its trends. It had no case like this one, so this counts as unchecked.", "On 16 measured thresholds of dissociative ionisation (of halomethanes, three hydrides and three carbonyls), ωB97M-V is off by a mean of 0.25 eV (2.1%), which passes the limit of 3% that was set beforehand, as do its trends. It had no case like this one, so this counts as unchecked.", "Vertical affinities and the other thresholds have no check of their own."], "check_of_the_search": "120 of these molecules, of up to 25 atoms, were drawn at random and calculated again from other starts, with twice the search. Of 63 main-group ones, 59 kept their ionisation energies and adiabatic affinity within 0.05 eV (about 0.5% of an ionisation energy), and in 1 a value changed by over 0.2 eV or only one search found the ion. Of 57 with a transition metal, 54 kept their ionisation energies and adiabatic affinity within 0.05 eV (about 0.5% of an ionisation energy), and in none a value changed by over 0.2 eV or only one search found the ion.", "check_in_a_second_code": "Psi4 1.11 repeated ωB97M-V's single points for 56 small molecules drawn at random, from its own first guess and with no search for the electronic state. Of 99 adiabatic ionisation energies and affinities, 88 agree within 0.02 eV (about 0.2% of an ionisation energy, or 1% of an affinity), and 9 differ by over 0.1 eV. In 8 of those Psi4's total energies are the higher, as they would be if it stopped in a higher state. The median difference is 0.3 meV. ", "ionisation": {"vertical_ionisation_energy": {"eV": {"ωB97M-V": 7.38, "PBE0-D3(BJ)": 7.15, "r²SCAN-D4": 7.04, "B2GP-PLYP-D3(BJ)": 7.34}, "agreement": "They agree on its sign, and span 0.34 eV (5% of ωB97M-V's).", "of_which_eV": {"spin–orbit": 0.0}}, "adiabatic_ionisation_energy": {"eV": {"ωB97M-V": 6.96, "PBE0-D3(BJ)": 6.76, "r²SCAN-D4": 6.67, "B2GP-PLYP-D3(BJ)": 6.92}, "agreement": "They agree on its sign, and span 0.29 eV (4% of ωB97M-V's).", "of_which_eV": {"zero-point": 0.02, "spin–orbit": 0.0}}, "the_ion's_relaxation_from_the_neutral's_structure_in_ωB97M-V_eV": -0.44, "the_orbital_that_is_emptied_in_ωB97M-V": {"percent_on": {"N 2p": 72, "C 2p": 19, "C 2s": 4}, "rms_radius_Å": 1.7, "without_that_electron_it_is_a": "doublet"}}, "attachment": {"notes": ["At the neutral's structure, GeMe3(NiPr2)⁻ isn't bound in these calculations, so no vertical affinity is given.", "No form of GeMe3(NiPr2)⁻ was found that holds its electron and lies less than 1 eV above GeMe3(NiPr2), in ωB97X-D3(BJ) and without zero-point energy."]}, "breaking": {"a_threshold_is": "The least energy that an electron has to bring, for two parts at rest in their lowest forms. An ion can appear later than that, since no barrier or rate of breaking is calculated, and attachment happens only at the molecule's resonances, which aren't calculated either. A negative threshold means that the step gives out energy. To break a bond into neutrals or an ion pair, an electron usually has to excite the molecule first, which can take several eV more than the energy given. Only the breaks that are listed were calculated, and another, such as one within a ligand or the loss of H2 or HX, may need less.", "breaks": [{"parts": [{"species": "GeMe2(NiPr2)", "name": "(diisopropylamido)dimethylgermanium", "spins": {"GeMe2(NiPr2)": "doublet", "GeMe2(NiPr2)⁺": "singlet", "GeMe2(NiPr2)⁻": "singlet"}, "in_ωB97M-V_eV": {"adiabatic ionisation energy": 5.47, "adiabatic electron affinity": 1.4}}, {"species": "CH3", "name": "methyl radical", "spins": {"CH3": "doublet", "CH3⁺": "singlet", "CH3⁻": "singlet"}, "in_ωB97M-V_eV": {"adiabatic ionisation energy": 9.74, "adiabatic electron affinity": 0.05}}], "thresholds": [{"bond dissociation energy at 0 K": "GeMe3(NiPr2) → GeMe2(NiPr2) + CH3", "eV": {"ωB97M-V": 3.28, "PBE0-D3(BJ)": 3.15, "r²SCAN-D4": 2.94, "B2GP-PLYP-D3(BJ)": 3.21}, "agreement": "They agree on its sign, and span 0.34 eV (10% of ωB97M-V's).", "of_which_eV": {"zero-point": -0.2, "spin–orbit": 0.0}}, {"dissociative ionisation": "e⁻ + GeMe3(NiPr2) → GeMe2(NiPr2)⁺ + CH3 + 2 e⁻", "eV": {"ωB97M-V": 8.76, "PBE0-D3(BJ)": 8.63, "r²SCAN-D4": 8.49, "B2GP-PLYP-D3(BJ)": 8.61}, "agreement": "They agree on its sign, and span 0.27 eV (3% of ωB97M-V's).", "of_which_eV": {"zero-point": -0.16, "spin–orbit": 0.0}, "dissociation_energy_of_GeMe3(NiPr2)⁺_into_these_in_ωB97M-V_eV": 1.8}, {"dissociative ionisation": "e⁻ + GeMe3(NiPr2) → GeMe2(NiPr2) + CH3⁺ + 2 e⁻", "eV": {"ωB97M-V": 13.02, "PBE0-D3(BJ)": 13.15, "r²SCAN-D4": 13.09, "B2GP-PLYP-D3(BJ)": 12.99}, "agreement": "They agree on its sign, and span 0.16 eV (1% of ωB97M-V's).", "of_which_eV": {"zero-point": -0.16, "spin–orbit": 0.0}, "dissociation_energy_of_GeMe3(NiPr2)⁺_into_these_in_ωB97M-V_eV": 6.06}, {"dissociative attachment": "e⁻ + GeMe3(NiPr2) → GeMe2(NiPr2)⁻ + CH3", "eV": {"ωB97M-V": 1.88, "PBE0-D3(BJ)": 1.9, "r²SCAN-D4": 1.67, "B2GP-PLYP-D3(BJ)": 1.9}, "agreement": "They agree on its sign, and span 0.23 eV (12% of ωB97M-V's).", "of_which_eV": {"zero-point": -0.31, "spin–orbit": 0.0}}, {"dissociative attachment": "e⁻ + GeMe3(NiPr2) → GeMe2(NiPr2) + CH3⁻", "eV": {"ωB97M-V": 3.23, "PBE0-D3(BJ)": 3.23, "r²SCAN-D4": 3.07, "B2GP-PLYP-D3(BJ)": 3.26}, "agreement": "They agree on its sign, and span 0.19 eV (6% of ωB97M-V's).", "of_which_eV": {"zero-point": -0.23, "spin–orbit": 0.0}}, {"ion pair": "e⁻ + GeMe3(NiPr2) → GeMe2(NiPr2)⁺ + CH3⁻ + e⁻", "eV": {"ωB97M-V": 8.7, "PBE0-D3(BJ)": 8.71, "r²SCAN-D4": 8.62, "B2GP-PLYP-D3(BJ)": 8.66}, "agreement": "They agree on its sign, and span 0.09 eV (1% of ωB97M-V's).", "of_which_eV": {"zero-point": -0.19, "spin–orbit": 0.0}}]}, {"parts": [{"species": "GeMe3", "name": "trimethylgermanium", "spins": {"GeMe3": "doublet", "GeMe3⁺": "singlet", "GeMe3⁻": "singlet"}, "in_ωB97M-V_eV": {"adiabatic ionisation energy": 6.23, "adiabatic electron affinity": 1.22}}, {"species": "NiPr2", "name": "diisopropylaminyl radical", "spins": {"NiPr2": "doublet", "NiPr2⁺": "singlet", "NiPr2⁻": "singlet"}, "in_ωB97M-V_eV": {"adiabatic ionisation energy, to NiPr2⁺ (rearranged)": 4.59, "adiabatic electron affinity": 0.74}, "notes": ["NiPr2⁺ has 1 stretched or broken C–H bond (1.97 Å) and 1 new N–H contact at a bonding distance (1.02 Å).", "In the search's def2-SVP, the lowest form with the neutral's bonds is a triplet 3.8 eV higher, which may not be a minimum."]}], "thresholds": [{"bond dissociation energy at 0 K": "GeMe3(NiPr2) → GeMe3 + NiPr2", "eV": {"ωB97M-V": 3.13, "PBE0-D3(BJ)": 2.95, "r²SCAN-D4": 2.78, "B2GP-PLYP-D3(BJ)": 3.18}, "agreement": "They agree on its sign, and span 0.40 eV (13% of ωB97M-V's).", "of_which_eV": {"zero-point": -0.14, "spin–orbit": 0.0}}, {"dissociative ionisation": "e⁻ + GeMe3(NiPr2) → GeMe3⁺ + NiPr2 + 2 e⁻", "eV": {"ωB97M-V": 9.37, "PBE0-D3(BJ)": 9.22, "r²SCAN-D4": 9.15, "B2GP-PLYP-D3(BJ)": 9.43}, "agreement": "They agree on its sign, and span 0.28 eV (3% of ωB97M-V's).", "of_which_eV": {"zero-point": -0.14, "spin–orbit": 0.0}, "dissociation_energy_of_GeMe3(NiPr2)⁺_into_these_in_ωB97M-V_eV": 2.41}, {"dissociative ionisation": "e⁻ + GeMe3(NiPr2) → GeMe3 + NiPr2⁺ (rearranged) + 2 e⁻", "eV": {"ωB97M-V": 7.73, "PBE0-D3(BJ)": 7.6, "r²SCAN-D4": 7.53, "B2GP-PLYP-D3(BJ)": 7.76}, "agreement": "They agree on its sign, and span 0.23 eV (3% of ωB97M-V's).", "of_which_eV": {"zero-point": -0.06, "spin–orbit": 0.0}, "dissociation_energy_of_GeMe3(NiPr2)⁺_into_these_in_ωB97M-V_eV": 0.77}, {"dissociative attachment": "e⁻ + GeMe3(NiPr2) → GeMe3⁻ + NiPr2", "eV": {"ωB97M-V": 1.91, "PBE0-D3(BJ)": 1.86, "r²SCAN-D4": 1.65, "B2GP-PLYP-D3(BJ)": 2.02}, "agreement": "They agree on its sign, and span 0.37 eV (19% of ωB97M-V's).", "of_which_eV": {"zero-point": -0.21, "spin–orbit": 0.0}}, {"dissociative attachment": "e⁻ + GeMe3(NiPr2) → GeMe3 + NiPr2⁻", "eV": {"ωB97M-V": 2.4, "PBE0-D3(BJ)": 2.32, "r²SCAN-D4": 2.13, "B2GP-PLYP-D3(BJ)": 2.44}, "agreement": "They agree on its sign, and span 0.31 eV (13% of ωB97M-V's).", "of_which_eV": {"zero-point": -0.24, "spin–orbit": 0.0}}, {"ion pair": "e⁻ + GeMe3(NiPr2) → GeMe3⁻ + NiPr2⁺ (rearranged) + e⁻", "eV": {"ωB97M-V": 6.51, "PBE0-D3(BJ)": 6.5, "r²SCAN-D4": 6.4, "B2GP-PLYP-D3(BJ)": 6.6}, "agreement": "They agree on its sign, and span 0.20 eV (3% of ωB97M-V's).", "of_which_eV": {"zero-point": -0.13, "spin–orbit": 0.0}}]}], "notes": ["In ωB97M-V the lowest dissociative ionisation here is e⁻ + GeMe3(NiPr2) → GeMe3 + NiPr2⁺ (rearranged) + 2 e⁻, at 7.73 eV. It's the lowest in the other methods too.", "Of the thresholds given, the lowest whose ion keeps its own bonds is e⁻ + GeMe3(NiPr2) → GeMe2(NiPr2)⁺ + CH3 + 2 e⁻, at 8.76 eV.", "In ωB97M-V the lowest dissociative attachment here is e⁻ + GeMe3(NiPr2) → GeMe2(NiPr2)⁻ + CH3, at 1.88 eV. Another is lower in PBE0-D3(BJ) and r²SCAN-D4."]}, "structures": [{"species": "GeMe3(NiPr2)", "spin": "singlet", "in_ωB97X-D3(BJ)": {"parts": [{"part": "Ge", "count": 1, "Hirshfeld_charge_e": 0.43}, {"part": "Me", "count": 3, "distances_Å": {"Ge–C": 1.954}, "Hirshfeld_charge_e": -0.1}, {"part": "NiPr2", "count": 1, "distances_Å": {"Ge–N": 1.846}, "Hirshfeld_charge_e": -0.14}], "angles_degrees": {"C–Ge–C": [108, 109], "C–Ge–N": [107, 112, 113]}, "zero_point_energy_eV": 8.363, "atoms_Å": "Ge 0.000 0.000 0.000; C 0.405 -1.907 0.121; H 0.052 -2.291 1.090; H 1.490 -2.077 0.055; H -0.091 -2.489 -0.671; C -1.931 0.197 -0.268; H -2.224 1.255 -0.318; H -2.479 -0.276 0.562; H -2.242 -0.293 -1.204; C 0.492 0.828 1.698; H -0.095 0.348 2.497; H 1.559 0.671 1.914; H 0.283 1.906 1.724; C -0.014 0.398 -3.690; C 0.991 -0.101 -2.641; C 2.401 -0.224 -3.233; N 0.989 0.680 -1.402; C 1.306 2.105 -1.533; C 0.102 3.022 -1.286; C 2.502 2.502 -0.661; H -1.030 0.440 -3.268; H -0.033 -0.271 -4.566; H 0.245 1.406 -4.052; H 0.681 -1.121 -2.364; H 2.401 -0.882 -4.118; H 3.092 -0.640 -2.485; H 2.793 0.756 -3.552; H 1.614 2.269 -2.579; H 0.364 4.078 -1.467; H -0.735 2.755 -1.947; H -0.251 2.946 -0.245; H 2.268 2.396 0.408; H 3.365 1.857 -0.884; H 2.792 3.551 -0.840"}}, {"species": "GeMe3(NiPr2)⁺", "spin": "doublet", "⟨S²⟩_in_ωB97M-V": 0.75, "starts_relaxed": {"by the learned potential": 32, "by DFT": 2}, "in_ωB97X-D3(BJ)": {"parts": [{"part": "Ge", "count": 1, "Hirshfeld_charge_e": 0.48, "Hirshfeld_spin": 0.02}, {"part": "Me", "count": 3, "distances_Å": {"Ge–C": 1.935}, "Hirshfeld_charge_e": -0.01, "Hirshfeld_spin": 0.02}, {"part": "NiPr2", "count": 1, "distances_Å": {"Ge–N": 1.979}, "Hirshfeld_charge_e": 0.54, "Hirshfeld_spin": 0.94}], "angles_degrees": {"C–Ge–C": [112, 114, 115], "C–Ge–N": [100, 102, 113]}, "zero_point_energy_eV": 8.379, "atoms_Å": "Ge 0.000 0.000 0.000; C 1.642 1.006 -0.190; H 1.472 1.927 -0.765; H 1.996 1.288 0.813; H 2.430 0.415 -0.676; C -1.435 1.003 0.816; H -1.708 1.913 0.269; H -2.327 0.382 0.972; H -1.063 1.309 1.808; C 0.187 -1.753 0.797; H -0.733 -2.341 0.665; H 1.041 -2.317 0.399; H 0.346 -1.615 1.878; C -0.095 -2.647 -2.922; C 0.603 -1.340 -2.520; C 1.324 -0.659 -3.691; N -0.363 -0.435 -1.896; C -1.436 0.105 -2.722; C -2.797 -0.295 -2.140; C -1.260 1.624 -2.845; H -0.595 -3.115 -2.061; H -0.833 -2.489 -3.721; H 0.665 -3.347 -3.298; H 1.351 -1.575 -1.749; H 0.648 -0.448 -4.531; H 2.108 -1.339 -4.055; H 1.806 0.277 -3.374; H -1.342 -0.338 -3.723; H -2.988 0.191 -1.175; H -2.872 -1.385 -2.015; H -3.583 0.022 -2.840; H -0.288 1.880 -3.289; H -2.051 2.018 -3.500; H -1.348 2.124 -1.870"}}], "run_times": ["ωB97X-D3(BJ) relaxations of a neutral species, with its vibrations, and its single points in four functionals and with spin–orbit coupling, and its ions at that structure, its Hartree–Fock orbitals and its dipole in small fields, in PySCF, 2 runs (30 to 34 atoms): 1,826 to 1,971 s each on 16 vCPUs (AMD EPYC).", "search over the ions' shapes, conformers and spins, with the learned potential OrbMol-v2, 5 runs (4 to 34 atoms): 24 to 314 s each on 4 vCPUs (AMD EPYC).", "ωB97X-D3(BJ) relaxations of a cation, with its vibrations, and its single points in four functionals and with spin–orbit coupling, in PySCF, 2 runs (30 to 34 atoms): 1,467 to 2,446 s each on 16 vCPUs (AMD EPYC, Intel Xeon).", "ωB97X-D3(BJ) relaxations of an anion, in PySCF (34 atoms): 915 s on 16 vCPUs (AMD EPYC).", "search over shapes, conformers and spins, with the learned potential OrbMol-v2 (30 atoms): 154 s on 4 vCPUs (AMD EPYC).", "ωB97X-D3(BJ) relaxations of an anion, with its vibrations, and its single points in four functionals and with spin–orbit coupling, in PySCF (30 atoms): 1,761 s on 16 vCPUs (AMD EPYC).", "ωB97X-D3(BJ) relaxations of a neutral species, with its vibrations, and its single points in four functionals and with spin–orbit coupling, and its ions at that structure, its Hartree–Fock orbitals and its dipole in small fields, in PySCF, 2 runs (4 to 13 atoms): 35 to 501 s each on 4 vCPUs (AMD EPYC).", "ωB97X-D3(BJ) relaxations of a cation, with its vibrations, and its single points in four functionals and with spin–orbit coupling, in PySCF, 2 runs (4 to 13 atoms): 17 to 263 s each on 4 vCPUs (AMD EPYC).", "ωB97X-D3(BJ) relaxations of an anion, with its vibrations, and its single points in four functionals and with spin–orbit coupling, in PySCF, 2 runs (4 to 13 atoms): 29 to 331 s each on 4 vCPUs (AMD EPYC).", "ωB97X-D3(BJ) relaxations of a neutral species, with its vibrations, and its single points in four functionals and with spin–orbit coupling, and its ions at that structure, its Hartree–Fock orbitals and its dipole in small fields, in PySCF (21 atoms): 1,342 s on 8 vCPUs (AMD EPYC).", "ωB97X-D3(BJ) relaxations of a cation, with its vibrations, and its single points in four functionals and with spin–orbit coupling, in PySCF (21 atoms): 975 s on 8 vCPUs (Intel Xeon).", "ωB97X-D3(BJ) relaxations of an anion, with its vibrations, and its single points in four functionals and with spin–orbit coupling, in PySCF (21 atoms): 511 s on 8 vCPUs (AMD EPYC)."]}